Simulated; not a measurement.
{"property": "adsorption energy", "adsorbate": "TaF5", "adsorbate_name": "tantalum pentafluoride", "adsorbate_formula": "F5Ta", "surface": "α-cristobalite SiO₂(101) with 4.9 single silanols per nm²", "series": ["Adsorption of compounds of Ta on α-cristobalite SiO₂(101) with 4.9 single silanols per nm², changing the ligands", "Adsorption of the compounds MF5 on α-cristobalite SiO₂(101) with 4.9 single silanols per nm², changing the central atom M", "Adsorption of TaF5 on hydroxylated crystalline oxides, changing the oxide", "Adsorption of TaF5 on hydroxylated SiO₂, changing its form and face", "Adsorption of TaF5 on the metals, nitrides and oxides that meet in selective deposition, changing the surface"], "definition": "The energy of the slab with one adsorbate, less those of the relaxed clean slab and the free adsorbate, so that a negative one means binding. It has no zero-point, thermal or spin–orbit term.", "method": "Plane-wave PAW DFT, with a dipole correction and Gaussian smearing of 0.01 eV, extrapolated to none. r²SCAN+rVV10 relaxed the slabs at a cutoff of 570 eV with the Γ point. rev-vdW-DF2, RPBE-D3, HSE06-D3 and ωB97M-V are self-consistent single points on those structures, at 510 eV (570 for ωB97M-V). D3 is the dftd3 library's, with zero damping for RPBE and Becke–Johnson damping for HSE06. The free adsorbate is in a box, at Γ. The DFT code's cutoffs are the middle of a smooth edge, and its single points have its search for lower electronic states. The slab's runs have no spin, and that with the adsorbate was tested for a magnetic state.", "slab": "The slab was cut from the bulk crystal, with two sheets of tetrahedra. Its lowest layers are held at the bulk's places, and their cut bonds are capped with H. Its top was annealed with the learned potential PET-MAD-S 1.6, and r²SCAN+rVV10 then chose among several forms. Its cell has 64 O, 32 Si and 16 H, and one adsorbate on one side, which is 0.61 per nm².", "search": "The learned potential PET-MAD with D3 and another learned potential proposed poses from 208 starts and 48 further moves. DFT took a few steps in 10 trials, and went on to relax 5. The search was for the whole molecule, and didn't look for its reactions, whose products may lie much lower. Starts were put in contact, so a barrier may lie between the gas and a structure here.", "known_errors": "Against 14 measured energies of small molecules on hydroxylated silica, r²SCAN+rVV10 failed our check. It missed them by 0.51 eV on average (95% of their mean), mostly binding too strongly, and changes between like cases by 0.30 eV (326%). The other methods' errors in the energies were 83% in rev-vdW-DF2, 78% in RPBE-D3, 101% in HSE06-D3 and 93% in ωB97M-V. All but one of those cases set a powder against the best site of a small patch of glass, which has deep hollows and strained Si. They leave out additions across a Si–O bond, by a rule made after the first results. On quartz, the one crystal, r²SCAN+rVV10's error was 5%. None of those adsorbates had F or Ta. In 76 adsorptions of molecules on silicon and, less often, its oxide and nitride, mostly weak ones, the mean differences from our values corrected to CCSD(T) were 8% (0.05 eV) for r²SCAN+rVV10, 10% for rev-vdW-DF2, 12% for ωB97M-V, 15% for RPBE-D3 and 17% for HSE06-D3. In 70 random cases, two searches that were at least as thorough as this one differed by over 0.05 eV in five (by up to 1.2 eV, or about 50%), and in a sixth only one of them found a minimum with the molecule whole. So a lower structure is missed in a few per cent or more. In 25 cases, 1.3 to 2 times the area moved the energy by 0.02 eV on average (1%), and 0.19 at most. In 27 cases on nine crystalline faces, a slab half as thick again moved it by 0.01 eV on average (1%) and 0.08 at most, but on rutile TiO₂(110) the thickness moved it by up to 0.3 eV (12%).", "notes": ["The energies count from a single molecule, but its vapour can be largely dimers or larger clusters, from which it would bind less strongly."], "adsorption_energy_eV": {"r²SCAN+rVV10": -1.36, "rev-vdW-DF2": -1.14, "RPBE-D3": -0.97, "HSE06-D3": -1.32, "ωB97M-V": -1.35}, "agreement": "The 5 functionals agree on the sign. They span 0.39 eV, or 29% of r²SCAN+rVV10's value.", "log10_of_the_desorption_rate_per_s": {"about": "Only an estimate, which takes the binding energy for the barrier. Its prefactor of 1e16 per second is assumed, and could be off by two or three powers of ten. Each 0.1 eV of error in the energy is about another, and r²SCAN+rVV10 mostly binds too strongly, so the true rate is probably higher, and may lie outside the range. A reaction may come first.", "150 °C": {"r²SCAN+rVV10": 0, "range_over_the_functionals": [0, 4]}, "300 °C": {"r²SCAN+rVV10": 4, "range_over_the_functionals": [4, 7]}}, "in_r²SCAN+rVV10": {"geometry": {"about": "A bond here is a distance within 0.4 Å of the sum of two covalent radii, or 0.3 Å with H.", "binding": "Its Ta is bonded to 1 O of the surface. It accepts 2 hydrogen bonds.", "bonds_to_the_surface": {"adsorbate Ta (which had bonds to 5 F) to surface O (which had bonds to 1 H and 1 Si)": {"ang": [2.22], "bond_index_ICOBI": [0.33]}}, "hydrogen_bonds_ang": [{"surface O–H···F": 1.8}, {"surface O–H···F": 1.96}], "height_of_its_lowest_F_over_the_outermost_O_ang": 1.16, "its_most_changed_bonds_free_and_adsorbed_ang": {"Ta–F": [[1.842, 1.904], [1.877, 1.912], [1.842, 1.871], [1.877, 1.865]]}, "largest_move_in_the_slab_but_for_H_ang": {"O": 0.28}, "shortest_distance_to_its_periodic_images_ang": 10.02}, "parts_of_the_energy_eV": {"straining_the_slab": 0.26, "straining_the_adsorbate": 0.45, "joining_the_two_in_those_shapes": -2.07}, "rVV10's_term_within_the_whole_eV": -0.22, "bader_charges_e": {"net_on_the_adsorbate's_atoms": -0.08, "at_its_closest_bonds_before_and_after": {"adsorbate Ta (which had bonds to 5 F)": [3.2, 3.25], "surface O (which had bonds to 1 H and 1 Si)": [-1.45, -1.45]}}, "dipole_of_the_free_adsorbate_debye": 0.01, "shift_of_the_vacuum_level_on_adsorption_eV": 0.29, "vibrations": {"about": "Harmonic and unscaled. The slab is fixed but for atoms bonded to the adsorbate (unless 6.5 or more times as heavy as their partner), so some modes are partly the slab's. The zero-point change is with all of it fixed. The adsorbed list has only modes with over 12% of their kinetic energy on the adsorbate, so it may lack the Ta–O stretching against the surface, in which mostly the slab's lighter atom moves. Modes against the surface are rough, and those under 100 cm⁻¹ aren't listed.", "free_per_cm": [738, 713, 711, 660, 649, 280, 279, 237, 204, 203, 104, 102], "adsorbed_per_cm": [746, 698, 682, 657, 616, 581, 306, 294, 232, 221, 217, 203, 183, 128, 106], "change_of_zero_point_energy_on_adsorption_eV": 0.02}, "other_relaxed_structures": [{"binding": "Its Ta is bonded to 1 O of the surface. It accepts 2 hydrogen bonds.", "closest_bonds": ["adsorbate Ta (which had bonds to 5 F) to surface O (which had bonds to 1 H and 1 Si), 2.21 Å"], "energy_from_the_same_zero_eV": -1.33}, {"binding": "Its Ta is bonded to 2 O of the surface. It accepts 1 hydrogen bond.", "closest_bonds": ["adsorbate Ta (which had bonds to 5 F) to surface O (which had bonds to 1 H and 1 Si), 2.30 Å", "adsorbate Ta (which had bonds to 5 F) to surface O (which had bonds to 1 H and 1 Si), 2.31 Å"], "energy_from_the_same_zero_eV": -1.01}], "structure": {"about": "In Å, from the slab's nearest atom, with z along the outward normal.", "cell_ang": [[12.857, 0.0, 0.0], [-2.052, 12.692, 0.0], [0.0, 0.0, 29.0]], "adsorbate": ["Ta 2.63 0.99 1.64", "F 1.52 2.28 0.78", "F 1.22 -0.26 1.30", "F 3.76 -0.46 1.98", "F 4.06 2.17 1.46", "F 2.17 1.38 3.38"], "nearest_atoms_of_the_slab": ["H 0.00 0.00 0.00", "H -0.03 3.25 0.07", "O 3.17 0.44 -0.44", "H 3.24 -0.53 -0.54", "O -0.47 0.39 -0.75", "O -0.68 3.85 -0.32", "O 2.04 2.12 -2.16", "O 4.64 2.27 -1.74", "H 4.29 -2.72 -0.34", "Si 3.38 1.29 -1.88", "O 3.45 -2.60 -0.80", "Si -0.36 4.51 -1.76"]}}, "orbital_levels_from_the_vacuum_eV": {"about": "A thin slab's edges differ from a thick crystal's, and may be those of either face. An empty level within 1.2 eV of the vacuum is left out.", "r²SCAN+rVV10": {"clean_slab_over_the_whole_zone": {"highest_filled": -8.31, "lowest_empty": -1.59}, "free_adsorbate": {"highest_filled": -10.66, "lowest_empty": -3.19}, "with_the_adsorbate_on_the_mesh": {"highest_filled": -8.48, "lowest_empty": -3.15, "shares_of_those_on_the_adsorbate": [0.0, 0.96]}}, "HSE06": {"clean_slab_over_the_whole_zone": {"highest_filled": -9.17, "lowest_empty": -1.4}, "free_adsorbate": {"highest_filled": -11.84, "lowest_empty": -2.84}, "with_the_adsorbate_on_the_mesh": {"highest_filled": -9.4, "lowest_empty": -2.77, "shares_of_those_on_the_adsorbate": [0.0, 0.96]}}}, "runs_below": "They are those on the slab with its adsorbate, and any that ran out of memory. The references' had like inputs, and are left out with their warnings. The first steps were stopped after six on purpose, which the DFT code can call a failure.", "run_times": ["relaxations with a learned potential, and not DFT (118 atoms): 22 s on one shared H100.", "search for poses with the learned potential PET-MAD-S 1.6.0 and D3 (118 atoms): 1,511 s on 16 vCPUs (AMD EPYC).", "r²SCAN+rVV10 first steps from several poses in the DFT code, 3 runs (118 atoms): 210 to 475 s each on 8 vCPUs (AMD EPYC).", "r²SCAN+rVV10 relaxation, 5 runs (118 atoms): 43 to 177 s each on 8 vCPUs (AMD EPYC).", "r²SCAN+rVV10 forces at displaced structures, for vibrations, in the DFT code (118 atoms): 1,864 s on 8 vCPUs (AMD EPYC).", "run in the DFT code that needed more memory, 3 runs: 151 to 194 s each on 8 vCPUs (AMD EPYC, Intel Xeon).", "r²SCAN+rVV10 single point, 3 runs (118 atoms): 100 to 163 s each on 16 vCPUs (AMD EPYC).", "rev-vdW-DF2 and RPBE single points (118 atoms): 47 s on 8 vCPUs (AMD EPYC).", "HSE06 single point (118 atoms): 18 s on one H200.", "ωB97M-V single point (118 atoms): 25 s on one H200."]}